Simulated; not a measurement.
{"formula": "YAg3P2S8", "space_group": "C2/c", "property": "lattice thermal conductivity", "of": {"temperature_K": 300}, "method": {"name": "the phonons' Boltzmann equation with three-phonon, four-phonon and isotope scattering, and wave-like tunnelling between branches, on forces from r²SCAN", "program": "The DFT code, phono3py 4.13 and FourPhonon 1.3, with our own scripts for the force constants", "known_error": "In our test of r²SCAN near 300 K on 7 crystals with such strongly damped phonons, it was typically a factor of 1.4 from the measured value, and mostly too low."}, "notes": ["The crystal is taken as perfectly ordered, and any mixing of its elements on one kind of site, as in a solid solution, would usually lower the conductivity, and greatly if their masses differ widely.", "The conductivity is a mean over directions, for the perfect lattice as it is at 0 K, whether or not that survives to this temperature.", "The force constants were fitted to the forces in 70 randomly displaced supercells, with Born charges found by perturbation theory with r²SCAN.", "The strongest bonds set the cubic forces' share, which says little of a loosely held atom.", "The carriers' medians are weighted by the heat that each mode carries, and that of the free path needn't be the product of the other two. These medians follow whichever modes still carry the heat, so more scattering can raise them.", "Branches are counted from the lowest at each wavevector.", "The phonons' mesh has 210 wavevectors, and a listed mode's share of the heat is that of all its equivalent wavevectors together. The modes nearest Γ also stand for the longer waves that the mesh misses, so their shares, and those of the lowest frequencies, depend on the mesh. The four-phonon rates are sampled at random, so the lifetime and share of a mode that is scattered mostly that way can be far off.", "Tunnelling between branches is in the conductivity, and is left out of the shares of the heat and of the medians.", "The grains' walls are taken to scatter every phonon. The values by axis within one grain have the bulk crystal's tunnelling.", "An element's sites are numbered in the order in which the structure lists them.", "Wavevectors q are in the reciprocal axes of the conventional cell.", "The remaining notes are on the crystal's structure and ground state.", "r²SCAN puts Cu's and Ag's filled d levels too high, so such a compound's gap is typically 0.6 to 1.1 eV too narrow, and can close."], "caution": "Some of these results are doubtful; see the notes after them.", "values": {"conductivity_W_per_m_K": 0.58, "conductivity_by_axis_W_per_m_K": {"a": 0.53, "b": 0.66, "c": 0.67}, "principal_conductivities_W_per_m_K": [0.41, 0.66, 0.68], "isotopically_pure_conductivity_W_per_m_K": 0.58, "conductivity_in_100_nm_grains_W_per_m_K": 0.5, "conductivity_by_axis_within_one_100_nm_grain_W_per_m_K": {"a": 0.47, "b": 0.53, "c": 0.6}, "frequency_below_which_heat_is_carried_in_100_nm_grains_cm-1": {"50%": 26, "90%": 97}, "percent_of_heat_by_the_lowest_three_branches_in_100_nm_grains": 80, "lattice_thermal_diffusivity_mm2_per_s": 0.36, "isochoric_heat_capacity_MJ_per_m3_K": 1.64, "heat_carriers": {"median_free_path_nm": 18, "median_speed_km_per_s": 1.7, "median_lifetime_ps": 8.2, "percent_of_heat_capacity_that_carries_half_the_heat": 0.3}, "frequency_below_which_heat_is_carried_cm-1": {"50%": 23, "90%": 69}, "percent_of_heat_by_frequency_cm-1": {"0 to 20": 32, "20 to 40": 53, "40 to 60": 5, "60 to 80": 2, "80 to 100": 2, "100 to 120": 1, "120 to 140": 1, "140 to 160": 1, "over 160": 5}, "percent_of_heat_by_branch": {"1": 27, "2": 32, "3": 25, "4": 1, "5": 1, "6": 0, "7 to 84": 14}, "modes_that_carry_the_most_heat": [{"branch": 3, "at": "q = (0, 1/7, 0)", "equivalent_wavevectors": 2, "frequency_cm-1": 21, "speed_km_per_s": 3.8, "lifetime_ps": 38, "percent_of_heat": 11.4}, {"branch": 2, "at": "q = (1/3, 1/7, 0)", "equivalent_wavevectors": 4, "frequency_cm-1": 18, "speed_km_per_s": 2.2, "lifetime_ps": 17, "percent_of_heat": 4.4}, {"branch": 2, "at": "q = (1/3, 1/7, −1/5)", "equivalent_wavevectors": 4, "frequency_cm-1": 18, "speed_km_per_s": 1.9, "lifetime_ps": 17, "percent_of_heat": 3.3}, {"branch": 3, "at": "q = (1/3, 0, −1/5)", "equivalent_wavevectors": 2, "frequency_cm-1": 29, "speed_km_per_s": 3.3, "lifetime_ps": 8.5, "percent_of_heat": 3.2}, {"branch": 2, "at": "q = (0, 1/7, 0)", "equivalent_wavevectors": 2, "frequency_cm-1": 11, "speed_km_per_s": 2.2, "lifetime_ps": 30, "percent_of_heat": 3.0}, {"branch": 3, "at": "q = (1/3, 0, 0)", "equivalent_wavevectors": 2, "frequency_cm-1": 28, "speed_km_per_s": 3.2, "lifetime_ps": 8.1, "percent_of_heat": 2.9}, {"branch": 2, "at": "q = (1/3, 0, 0)", "equivalent_wavevectors": 2, "frequency_cm-1": 13, "speed_km_per_s": 1.7, "lifetime_ps": 26, "percent_of_heat": 2.6}, {"branch": 3, "at": "q = (1/3, 1/7, 0)", "equivalent_wavevectors": 4, "frequency_cm-1": 30, "speed_km_per_s": 2.7, "lifetime_ps": 6.5, "percent_of_heat": 2.6}], "heat_capacity_weighted_anharmonic_linewidth_percent_of_frequency": 7.4, "cubic_forces_at_classical_thermal_displacements_percent_of_harmonic": 18, "four_phonon_percent_of_heat_carrying_phonons_scattering": 17, "tunnelling_percent_of_conductivity": 36}, "structure": {"cell": {"a": 17.012, "b": 9.281, "c": 9.454, "beta": 123.32}, "sites": [["Ag", "4e", 0, 0.0681, 0.25], ["Ag", "8f", 0.151, 0.1138, 0.7749], ["Y", "4e", 0, 0.4672, 0.25], ["P", "8f", 0.098, 0.2575, 0.0679], ["S", "8f", 0.0419, 0.3224, 0.5803], ["S", "8f", 0.1251, 0.0527, 0.0235], ["S", "8f", 0.1346, 0.2636, 0.3123], ["S", "8f", 0.1684, 0.4057, 0.0195]], "relaxed_in": "r²SCAN", "starting_structure": "a calculated one from the Materials Project"}, "ground_state": {"method": "r²SCAN", "program": "dft", "energy_above_hull_meV_per_atom": 0, "magnetic_order": "none"}, "notes_on_the_results": {"notes": ["The direction of the lowest principal value lies 9° from the normal to b and c.", "The conductivity would be 15% higher without four-phonon scattering, and unchanged in the relaxation-time approximation.", "Our own correction for the longest sound waves, which phono3py's mesh samples poorly, gives 12% of the conductivity.", "Tunnelling isn't calculated again for the mean values without four-phonon scattering, with one isotope of each element and in grains, but is held at 0.21 W/(m K).", "By the fitted force constants, the lowest optical mode at Γ is 38 cm⁻¹, with 83% of its kinetic energy on Ag (47% on Ag2 and 36% on Ag1) and 14% on S; and the lowest mode of the waves that double the cell, at the zone-boundary point q = (1, 0, 0), is 19 cm⁻¹, moving the atoms mostly along b, with 47% of its kinetic energy on Ag (29% on Ag2 and 18% on Ag1), 32% on S and 13% on Y. Under 40 cm⁻¹ the fit can be off by tens of cm⁻¹, and can hide a weak instability.", "At 300 K its phonons are strongly damped. Heat then also shifts their frequencies, which is left out, and can change the value by a third or more.", "A separate calculation of its harmonic spectrum, by frozen waves, found no imaginary mode at its own wavevectors."]}, "run_times": {"this_property": ["Drawing of randomly displaced supercells: 2 s on 4 vCPUs (AMD EPYC).", "r²SCAN single point, 74 runs: from 15 s (84 atoms, 4 k-points) to 3.1 min (140 atoms, 12 k-points) on 16 vCPUs (AMD EPYC), summing to 42 min.", "r²SCAN DFPT permittivity and Born charges with their ground state (28 atoms, 3×3×3 k-mesh, further k-points of its own for the field's response): 2.0 min on 16 vCPUs (AMD EPYC).", "phono3py and FourPhonon, phonon Boltzmann transport with three-phonon scattering and randomly sampled four-phonon processes, after a fit of force constants to given forces (28 atoms, 210 three-phonon q-points): 14 min on 16 vCPUs (AMD EPYC).", "Together these used 15 vCPU-hours."]}}